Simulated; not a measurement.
{"formula": "Rb3HPo", "space_group": "Pm-3m", "property": "effective masses", "method": {"name": "r²SCAN+rVV10 without spin–orbit coupling or phonons, as the bare bands' conductivity masses, averaged over each edge's carriers at 300 K", "program": "The DFT code and BoltzTraP2 26.3.1", "known_error": "Without spin–orbit coupling, masses in compounds of Tl, Pb, Bi, Po or At can be far off, and in our tests on two lead chalcogenides were about four times the measured ones or more."}, "notes": ["The distance to the next band is the least at one k-point, among the states within 0.1 eV of the edge.", "Spin–orbit coupling on its heavy atoms can change the masses markedly.", "Spin–orbit coupling splits a degenerate valence top, and in our tests on nine cubic crystals made the holes' density-of-states mass 1.8 times lighter.", "The remaining notes are on the crystal's structure and ground state.", "Nearly all the compounds of Po from which the hull is built are copies of like elements' compounds, so a missing competing phase is likelier than usual.", "Without spin–orbit coupling, the gap in r²SCAN+rVV10 of a compound of Pb, Bi or Po can be far wider than the real one, as it is in PbTe and Bi₂Te₃.", "With spin–orbit coupling a gap in r²SCAN+rVV10 is usually too narrow, so it needn't be nearer the real one than the gap without."], "values": {"electron_mass_mₑ": 0.33, "electron_density_of_states_mass_mₑ": 0.31, "effective_density_of_conduction_states_at_300_K_per_cm3": 4.4e+18, "conduction_bottom_at": "Γ", "distance_to_the_next_conduction_band_eV": 0.56, "hole_mass_mₑ": 1.2, "hole_density_of_states_mass_mₑ": 2.8, "effective_density_of_valence_states_at_300_K_per_cm3": 1.2e+20, "valence_top_at": "Γ", "distance_to_the_next_valence_band_eV": 0.0}, "structure": {"cell": {"a": 5.623}, "sites": [["Rb", "3c", 0, 0.5, 0.5], ["H", "1b", 0.5, 0.5, 0.5], ["Po", "1a", 0, 0, 0]], "relaxed_in": "r²SCAN+rVV10", "starting_structure": "a guess, made by putting other elements into another crystal's structure, with its cell estimated from like compounds, by learned potentials and a fit to DFT's volumes"}, "ground_state": {"method": "r²SCAN+rVV10", "program": "dft", "energy_above_hull_meV_per_atom": 0, "magnetic_order": "none"}, "notes_on_the_results": {"notes": ["Three bands meet at the valence top, to within 5 meV."]}, "run_times": {"this_property": ["r²SCAN+rVV10 single point with band energies, 4 runs (5 atoms, 54 k-points): from 7 s (bands at 81 k-points) to 13 s (bands at 86 k-points) on 4 vCPUs, summing to 39 s.", "r²SCAN+rVV10 single point with band energies, 2 runs (5 atoms, 54 k-points, bands at 320 k-points): 9 to 10 s each on 16 vCPUs (AMD EPYC).", "BoltzTraP2, band interpolation and Boltzmann transport (5 atoms, 6 bands, 202 irreducible k-points): 12 s on 4 vCPUs (Intel Xeon).", "Together these used 8.5 vCPU-minutes."]}}